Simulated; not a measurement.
{"formula": "CrIrCl6", "space_group": "C2", "property": "one free layer's structure and bands, and the energy to peel it off the crystal", "method": {"name": "r²SCAN+U+rVV10 (U = 1 eV on Cr), with HSE06 for the gap that is marked so", "program": "dft", "known_error": "Layers with moments or a Hubbard U are all but untested against measurement, and in our tests of r²SCAN+rVV10 on others its exfoliation energies lay within the wide scatter of measurements for three crystals and 35% under the one measurement for a fourth, the gaps of 11 monolayers were on average a fifth narrower than tunnelling spectra give on a substrate (which itself narrows them), and the ionisation energies of three dichalcogenides were within 0.15 eV of the usual values on a substrate, so that with the narrow gaps their affinities came out 0.4 to 0.6 eV too large, while wide-gap BN's ionisation energy was 1.5 eV too small. Those tests were all without HSE06."}, "notes": ["The layer's gap and levels depend on the Hubbard U, and on the program: in our tests on three such layers, two programs' gaps differed by 0.03 to 0.5 eV.", "The layer's other figures leave out spin–orbit coupling.", "The free layer keeps the order of spins that it has within the crystal, and no other was tried.", "The shortest contact between the crystal's layers is Cl–Cl.", "The layer was relaxed with about 14 Å of vacuum between its images, keeping its symmetry, and wasn't tested for distortions or unstable vibrations. Its cell is converged to about 0.3% by its stress, with any steps made between relaxations in fixed cells.", "The space group and the ground state are the bulk crystal's, as are the sizes of the errors in the later notes, though their warnings about the method hold for the layer too.", "The remaining notes are on the crystal's structure and ground state.", "In our tests on five chlorides and bromides, the gap in r²SCAN with a U was up to 1.5 eV too narrow.", "With spin–orbit coupling a gap in r²SCAN+U+rVV10 is usually too narrow, so it needn't be nearer the real one than the gap without.", "r²SCAN+U+rVV10 can choose the wrong magnetic order, or give one to a crystal that really has none."], "caution": "Some of these results are doubtful; see the notes after them.", "values": {"exfoliation_energy_meV_per_Å2": 13.9, "exfoliation_energy_meV_per_atom": 54, "layer_band_gap_eV": 1.94, "layer_gap_is_direct": null, "layer_least_direct_gap_within_one_spin_eV": 1.97, "layer_least_direct_gap_at": "M", "layer_band_gap_hse06_eV": 3.12, "layer_band_gap_with_spin_orbit_eV": 1.71, "layer_ionisation_energy_eV": 6.76, "layer_electron_affinity_eV": 4.82, "layer_magnetic_order": "ferromagnetic", "layer_net_moment_μB_per_formula_unit": 3.0, "layer_thickness_between_outermost_nuclei_Å": 2.67, "layer_strain_when_freed_percent": 0.0, "layer_spacing_in_the_crystal_Å": 5.74, "shortest_contact_between_layers_Å": 3.6}, "structure": {"free_layer": {"layer_group_in_its_standard_setting": "p312", "cell": {"a": 5.959, "b": 5.959, "gamma": 120.0}, "columns": ["element", "x", "y", "height_Å", "moment_within_its_sphere_μB"], "atoms": [["Cr", 0.0, 0.0, 0.0, 2.75], ["Ir", 0.6667, 0.3333, 0.0, 0.01], ["Cl", 0.334, 0.3171, -1.336, -0.01], ["Cl", 0.6829, 0.017, -1.336, -0.01], ["Cl", 0.983, 0.666, -1.336, -0.01], ["Cl", 0.334, 0.017, 1.336, -0.01], ["Cl", 0.6829, 0.666, 1.336, -0.01], ["Cl", 0.983, 0.3171, 1.336, -0.01]], "relaxed_in": "r²SCAN+U+rVV10 (U = 1 eV on Cr)"}, "bulk_crystal": {"cell": {"a": 5.96, "b": 10.318, "c": 6.052, "beta": 108.43}, "sites": [["Cr", "2a", 0, 0, 0], ["Ir", "2a", 0, 0.3332, 0], ["Cl", "4c", 0.2246, 0.1669, 0.2334], ["Cl", "4c", 0.2507, 0.341, 0.7684], ["Cl", "4c", 0.2518, 0.9919, 0.7685]], "relaxed_in": "r²SCAN+U+rVV10 (U = 1 eV on Cr)", "starting_structure": "a calculated one from the Open Quantum Materials Database"}}, "ground_state": {"method": "r²SCAN+U+rVV10", "program": "dft", "energy_above_hull_meV_per_atom": 5, "magnetic_order": "ferromagnetic", "kind_of_order_is_decided_in_this_method": false}, "notes_on_the_results": {"notes": ["The layer's gap comes out indirect, with its valence top at M and its conduction bottom at a point 0.6 of the way from Γ to K, but by under 0.1 eV, too little for the method to settle.", "In HSE06, by the DFT code, at the same positions and without spin–orbit coupling, the layer's gap is 3.12 eV. The crystal's gap in HSE06 is 2.86 eV.", "In the DFT code's r²SCAN+U+rVV10, the layer's gap is 1.71 eV with spin–orbit coupling and 1.94 eV without. The run with the coupling was started with the spins along the layer's normal.", "The remaining notes are on the crystal's structure and ground state.", "The magnetic order is undecided, since the lowest states are too close to rank with confidence.", "The gap depends on the order: in r²SCAN+U+rVV10 and on the same k-points, another state, with opposed spins and no net moment, has a gap that is 0.11 eV wider."]}, "run_times": {"this_property": ["r²SCAN+U+rVV10 single point, 6 runs (8 atoms, spin-polarised): from 17 s to 32 s (both of those: 80 k-points) on 4 vCPUs (Intel Xeon), summing to 2.1 min.", "r²SCAN+U+rVV10 single point, 3 runs (8 atoms, 80 k-points, spin-polarised): 10 to 11 s each on 16 vCPUs (Intel Xeon), summing to 31 s.", "r²SCAN+U+rVV10 relaxation in a fixed cell (8 atoms, 16 k-points, spin-polarised, cell with vacuum, 3 steps): 32 s on 4 vCPUs (Intel Xeon).", "r²SCAN+U+rVV10 single point with band energies, 4 runs (8 atoms, 16 k-points, spin-polarised, cell with vacuum): from 14 s (bands at 18 k-points) to 24 s (bands at 34 k-points) on 16 vCPUs (Intel Xeon), summing to 71 s.", "r²SCAN+U+rVV10 single point with band energies (8 atoms, 12 k-points, bands at 13 k-points, spin-polarised, cell with vacuum): 42 s on 4 vCPUs (Intel Xeon).", "HSE06 single point with band energies, 2 runs (8 atoms, spin-polarised): 16 s (36 k-points, bands at 5 k-points) and 43 s (12 k-points, bands at 1 k-point, cell with vacuum) on 16 vCPUs.", "r²SCAN+U+rVV10+SOC single point with band energies, 2 runs (8 atoms, 12 k-points, cell with vacuum): 12 s (with a search for the band edges over many further k-points) and 21 s (bands at 13 k-points) on 16 vCPUs.", "Together these used 65 vCPU-minutes."]}}